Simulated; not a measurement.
{"formula": "Ba2Sn", "space_group": "Pnma", "property": "band gap under pressure", "method": {"name": "r²SCAN, from cells of slightly less and more volume with the shape and atoms relaxed, at 0 K", "program": "dft", "known_error": "In our tests of r²SCAN on nine mostly stiff crystals without moments, the gap's dE/d ln V was on average 1.0 eV from the measured one and its dE/dP 7 meV per GPa, though a soft crystal's error per GPa can be many times that."}, "notes": ["The remaining notes are on the crystal's structure and ground state.", "The ground state's two gaps alone don't show whether spin–orbit coupling has inverted the bands."], "caution": "Some of these results are doubtful; see the notes after them.", "values": {"gap_slope_with_pressure_meV_per_GPa": -19.2, "gap_slope_with_log_volume_eV": 0.4, "least_direct_gap_slope_with_log_volume_eV": 0.4, "hydrostatic_bulk_modulus_GPa": 20.9}, "structure": {"cell": {"a": 8.816, "b": 5.672, "c": 10.656}, "sites": [["Ba", "4c", 0.0202, 0.25, 0.178], ["Ba", "4c", 0.1533, 0.25, 0.5795], ["Sn", "4c", 0.2491, 0.25, 0.8975]], "relaxed_in": "r²SCAN", "starting_structure": "a calculated one from the Materials Project"}, "ground_state": {"method": "r²SCAN", "program": "dft", "energy_above_hull_meV_per_atom": 0, "band_gap_eV": 0.25, "band_gap_with_spin_orbit_eV": 0.24, "magnetic_order": "none"}, "notes_on_the_results": {"notes": ["With 1% less and more volume (steps of 0.01 in ln V), and the shape and atoms relaxed, the pressure changes by +0.21 and −0.21 GPa, which is a bulk modulus of 20.9 GPa. Each 1% of volume changes a by 0.55%, b by 0.23% and c by 0.22%.", "The r²SCAN gap changes by −4 meV when squeezed and by +4 meV when stretched, so dE/d ln V is 0.40 eV and dE/dP is −19.2 meV per GPa.", "The gap stays direct, so the least direct gap has nearly the same slope.", "A slope of under 1 eV in the volume is within the method's error, so even its sign is unsure.", "Spin–orbit coupling may invert the bands, and these values, which leave it out, could then be far off.", "The remaining notes are on the crystal's structure and ground state.", "In r²SCAN, a gap as narrow as this crystal's is often half the real one, or less."]}, "run_times": {"this_property": ["r²SCAN relaxation in a fixed cell, 6 runs (12 atoms, 90 k-points): from 8 s (1 step) to 19 s (3 steps) on 16 vCPUs, summing to 81 s.", "r²SCAN single point with band energies, 2 runs (12 atoms, 54 k-points, bands at 68 k-points): 17 to 18 s each on 16 vCPUs (Intel Xeon).", "Together these used 31 vCPU-minutes."]}}